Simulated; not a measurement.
{"formula": "V2Mn2Ga", "space_group": "Pm", "property": "magnetic ground state among collinear orders", "method": {"name": "r²SCAN", "program": "dft", "known_error": "On metals of V to Ni other than oxides and halides in our tests, it told rightly whether a magnet has a net moment or is an antiferromagnet in 82 of 96, made strong magnets' net moments 14% too large on average, and gave moments to 13 of 22 that have no magnetic order. Its competing phases and elements may have used any of our builds. Put on one zero, their energies agreed within 0.13 meV per atom in nine of ten, but about one magnetic run in fifty ended in another state."}, "notes": ["The moments are spins alone, and a site's is that within a sphere whose radius is about 0.4 of its atom's shortest bond.", "A label such as V1 counts that element's sites, in the structure's order.", "Plain r²SCAN's moments in the antiferromagnetic metals that we tested were about right where the measured ones are large, but 1 to 2 μB too high where those are about 2 μB or less. Plain r²SCAN also gives moments, small or large, to many metals that have no magnetic order.", "r²SCAN's large moments on V or Mn made several metals' volumes over 5% too large in our tests."], "caution": "Some of these results are doubtful; see the notes after them.", "structure": {"cell": {"a": 4.966, "b": 4.248, "c": 6.61, "beta": 102.86}, "sites": [["V", "1a", 0, 0, 0], ["V", "1a", 0.179, 0, 0.3924], ["V", "1b", 0.0737, 0.5, 0.6952], ["V", "1b", 0.6867, 0.5, 0.9113], ["Mn", "1a", 0.3804, 0, 0.7884], ["Mn", "1a", 0.8024, 0, 0.5999], ["Mn", "1b", 0.285, 0.5, 0.091], ["Mn", "1b", 0.8931, 0.5, 0.3024], ["Ga", "1a", 0.5915, 0, 0.1858], ["Ga", "1b", 0.4952, 0.5, 0.5077]], "relaxed_in": "r²SCAN", "starting_structure": "a calculated one from the Alexandria database"}, "values": {"magnetic_order": "antiferromagnetic", "kind_of_order_is_decided_in_this_method": true, "net_moment_μB_per_formula_unit": 0.0, "site_moments_μB": {"V1": [1.63, -1.63], "V2": [1.71, -1.71], "V3": [1.84, -1.84], "V4": [1.7, -1.7], "Mn1": [3.03, -3.03], "Mn2": [2.95, -2.95], "Mn3": [3.07, -3.07], "Mn4": [2.9, -2.9], "Ga1": [0.06, -0.06], "Ga2": [0.06, -0.06]}, "list_of_orders": [{"order": "the ground state's order (spins opposed in all of the Mn3–V4 pairs at 2.49 Å, all of the Mn4–V3 pairs at 2.51 Å, all of the Mn1–V1 pairs at 2.54 Å, all of the Mn4–V4 pairs at 2.58 Å and all of the V1–V2 pairs at 2.59 Å)", "energy_meV_per_magnetic_atom": -72}, {"order": "spins opposed in all of the Mn3–V4 pairs at 2.49 Å, all of the Mn4–V3 pairs at 2.51 Å, all of the Mn1–V1 pairs at 2.54 Å, none of the Mn4–V4 pairs at 2.58 Å and none of the V1–V2 pairs at 2.59 Å", "energy_meV_per_magnetic_atom": -17.5}, {"order": "Mn opposed to V (spins opposed in all of the Mn3–V4 pairs at 2.49 Å, all of the Mn4–V3 pairs at 2.51 Å, all of the Mn1–V1 pairs at 2.54 Å, all of the Mn4–V4 pairs at 2.58 Å and none of the V1–V2 pairs at 2.59 Å)", "energy_meV_per_magnetic_atom": 0}]}, "ground_state": {"method": "r²SCAN", "program": "dft", "energy_above_hull_meV_per_atom": 32}, "notes_on_the_results": {"notes": ["By their coarse meshes of k-points, the list's energies can be several meV off.", "Spins are opposed in all of the Mn2–V3 pairs at 2.52 Å and in all of the Mn3–V4 pairs at 2.54 Å.", "This is the lowest state found from 52 collinear starts. The list's distances and energies, per V or Mn atom, are from rougher runs with fewer k-points, on the structure relaxed from parallel spins. With the two compared states relaxed and with the full k-points, this state lies 90 meV per V or Mn atom below the state that parallel spins led to. Some spins of a parallel start turned over by themselves, so there is no relaxed parallel state to compare with. The list leaves out further states, from +34 up."]}}